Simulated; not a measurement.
{"formula": "C20H22N4O6S2", "space_group": "P-1", "property": "band gap", "method": {"name": "HSE06, without phonons or spin–orbit coupling, but for the values that name the coupling", "program": "dft", "known_error": ""}, "notes": ["Coordinates of k are in the reciprocal axes of the conventional cell."], "structure": {"cell": {"a": 6.239, "b": 7.94, "c": 11.321, "alpha": 72.42, "beta": 82.5, "gamma": 84.44}, "sites": [["C", "2i", 0.0502, 0.2122, 0.1288], ["C", "2i", 0.057, 0.3167, 0.9045], ["C", "2i", 0.1286, 0.7721, 0.0873], ["C", "2i", 0.1337, 0.8767, 0.8635], ["C", "2i", 0.1469, 0.31, 0.0126], ["C", "2i", 0.1833, 0.2272, 0.4613], ["C", "2i", 0.2227, 0.7633, 0.2036], ["C", "2i", 0.224, 0.8689, 0.9711], ["C", "2i", 0.336, 0.4094, 0.0059], ["C", "2i", 0.3981, 0.6938, 0.6003], ["H", "2i", 0.0474, 0.2001, 0.5339], ["H", "2i", 0.122, 0.207, 0.2119], ["H", "2i", 0.1295, 0.3917, 0.814], ["H", "2i", 0.1432, 0.3435, 0.3849], ["H", "2i", 0.2084, 0.9534, 0.7739], ["H", "2i", 0.2383, 0.1125, 0.4286], ["H", "2i", 0.2512, 0.6635, 0.5705], ["H", "2i", 0.3672, 0.9391, 0.9646], ["H", "2i", 0.3784, 0.8176, 0.6248], ["H", "2i", 0.4493, 0.5842, 0.6778], ["H", "2i", 0.4447, 0.8609, 0.2639], ["O", "2i", 0.1498, 0.676, 0.3074], ["O", "2i", 0.3921, 0.86, 0.1824], ["O", "2i", 0.467, 0.1093, 0.6249], ["N", "2i", 0.4059, 0.41, 0.1134], ["N", "2i", 0.428, 0.4983, 0.893], ["S", "2i", 0.3996, 0.2817, 0.5294]], "relaxed_in": "r²SCAN+rVV10", "starting_structure": "a measured one from the Crystallography Open Database"}, "values": {"band_gap_eV": 3.12, "gap_type": "indirect, but nearly direct", "valence_top_at": "zone-boundary point k = (0.5, 0.5, 0)", "conduction_bottom_at": "Γ", "least_direct_gap_eV": 3.13, "least_direct_gap_at": "Γ", "band_gap_with_spin_orbit_eV": 3.12}, "ground_state": {"method": "r²SCAN+rVV10", "program": "dft", "energy_above_hull_meV_per_atom": 259, "band_gap_eV": 1.77, "magnetic_order": "none"}, "notes_on_the_results": {"notes": ["Spin–orbit coupling doesn't change the gap in r²SCAN on this structure, and so is taken not to change HSE06's."]}, "run_times": {"this_property": ["HSE06 single point with band energies (54 atoms, 24 k-points, bands at 5 k-points): 42 s on 32 vCPUs (Intel Xeon).", "r²SCAN single point, 2 runs (54 atoms): 6 s (24 k-points) and 44 s (84 k-points) on 16 vCPUs.", "r²SCAN single point with band energies, 2 runs (54 atoms, 24 k-points): 13 s (bands at 36 k-points) and 30 s (bands at 110 k-points) on 16 vCPUs (AMD EPYC).", "r²SCAN+SOC single point with band energies (54 atoms, 24 k-points, with a search for the band edges over many further k-points): 40 s on 16 vCPUs (Intel Xeon).", "Together these used 58 vCPU-minutes.", "Of these, the runs added for a study of the band edges with spin–orbit coupling (methods run: r²SCAN, r²SCAN+SOC) used 35 vCPU-minutes.", "A calculation may also rest on runs that weren't added for it."]}}